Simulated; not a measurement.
{"formula": "AgAuF", "space_group": "P3m1", "property": "orbital make-up of the electronic states", "method": {"name": "r²SCAN, with Löwdin's projections of the states", "program": "our DFT code", "known_error": "In our tests on 61 crystals, our DFT code and VASP agreed within 0.05 eV on a centre and 1 point on a share nine times in ten, but another choice of orbitals often changes a share by 10 to 60% of itself, and typically moves a centre by 0.1 eV, or by 0.3 for an early metal's d and 0.7 for a metal's p."}, "notes": ["Our DFT code projects the states on free atoms' orbitals, made orthogonal by Löwdin's method, and our own script averages over energy, so counts and shares are approximate.", "A shell's centre is the mean energy of the middle 80% of its filled states, over all its element's atoms, and its marks are the means around their 10% and 90% points. Its count includes its share of the bonds, so a formally empty shell has one too.", "What a shell has below the lowest energy that is counted, as in the 2s bands of N, O and F, is left out, so its count can be short.", "Energies are from the Fermi level, and states are counted down to −12 eV. A shell may have gaps between its marks, so its centre is a mean and needn't be a level. Weight in a distant band can pull a mark far out, and the centre too.", "Densities of states are of both spins, and are converged to about 5%, except beside narrow peaks and in dips. Those at the Fermi level are averaged over about 0.1 eV, so beside a steep edge they take in its tail.", "These states are calculated without spin–orbit coupling, which would split Au 5d."], "caution": "Some of these results are doubtful; see the notes after them.", "structure": {"cell": {"a": 2.952, "c": 5.942}, "sites": [["Ag", "1a", 0, 0, 0], ["Au", "1b", "1/3", "2/3", 0.378], ["F", "1c", "2/3", "1/3", 0.7227]], "relaxed_in": "r²SCAN", "starting_structure": "a calculated one from the Alexandria database"}, "values": {"filled_shells": {"Ag 4d": {"electrons_per_atom": 9.8, "centre_eV": -3.49, "lower_mark_eV": -5.4, "upper_mark_eV": -1.8}, "Au 5d": {"electrons_per_atom": 9.8, "centre_eV": -3.32, "lower_mark_eV": -5.3, "upper_mark_eV": -1.6}, "F 2p": {"electrons_per_atom": 5.7, "centre_eV": -4.24, "lower_mark_eV": -6.0, "upper_mark_eV": -1.8}}, "states_at_the_fermi_level_per_eV_per_atom": 0.12, "mean_states_per_eV_per_atom_in_ranges_from_the_fermi_level": {"−1.5 to 0 eV": 0.34, "−0.3 to 0 eV": 0.13, "0 to 0.3 eV": 0.11, "0 to 1.5 eV": 0.12}, "shares_at_the_fermi_level_percent": {"Au 5d": 16, "F 2p": 16, "Ag 4d": 15, "the rest": 53}, "states_at_the_fermi_level_per_eV_per_atom_of_its_element": {"Ag 4d": 0.054, "Au 5d": 0.059, "F 2p": 0.058}}, "ground_state": {"method": "r²SCAN", "program": "our DFT code", "energy_above_hull_meV_per_atom": 76, "magnetic_order": "none"}, "notes_on_the_results": {"notes": ["Within 1.5 eV of the Fermi level the density of states, per eV and atom and averaged over about 0.1 eV, is highest (1.78) at the lower end of that range. Within 1.5 eV of the Fermi level it is lowest (0.11) at +0.25 eV.", "The rest of the states lies in shells that aren't named, such as most elements' outer s, or in no orbital, as between the atoms. At the Fermi level it is so large that the named shells are a poor description. Most metals' empty p shells aren't projected on, so their neighbours' counts and shares take in part of that weight."]}, "run_times": {"this_property": ["Our DFT code, r²SCAN single point with density of states (3 atoms, 1,176 k-points, 7,436-point k-mesh for the density of states): 24 s on 4 vCPUs (AMD EPYC)."]}}